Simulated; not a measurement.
{"formula": "MgRh2Zn6", "space_group": "C2/m", "property": "electric field gradients and quadrupole couplings", "method": {"name": "r²SCAN", "program": "dft", "known_error": "In our tests on 74 crystals, 83 quadrupole couplings of various elements lay typically 10% from the measured ones, and within 25% four times in five, though small ones can be far off."}, "notes": ["The gradients are for atoms at rest. Vzz is the tensor's principal value of largest size. A coupling is the size of eQVzz/h, for the isotope's tabulated quadrupole moment Q (Stone, IAEA, INDC(NDS)-0833, 2021). A site's number counts its element's sites in the structure's order."], "caution": "Some of these results are doubtful; see the notes after them.", "values": {"sites": {"Mg": {"Vzz_1e21_V_per_m2": 1.75, "asymmetry": 0.13, "isotope": "25Mg", "quadrupole_coupling_size_MHz": 8.4, "highest_NQR_line_MHz": 2.51}, "Rh": {"Vzz_1e21_V_per_m2": 3.92, "asymmetry": 0.69}, "Zn1": {"Vzz_1e21_V_per_m2": 2.05, "asymmetry": 0.89, "Vzz_axis": "at 25° to its shortest bond (to Zn)", "isotope": "67Zn", "quadrupole_coupling_size_MHz": 6.04, "highest_NQR_line_MHz": 1.63}, "Zn2": {"Vzz_1e21_V_per_m2": -3.73, "asymmetry": 0.74, "Vzz_axis": "at 72° to its shortest bond (to Zn)", "isotope": "67Zn", "quadrupole_coupling_size_MHz": 11.0, "highest_NQR_line_MHz": 3.04}, "Zn3": {"Vzz_1e21_V_per_m2": -3.37, "asymmetry": 0.79, "Vzz_axis": "at 45° to its shortest bond (to Zn)", "isotope": "67Zn", "quadrupole_coupling_size_MHz": 9.94, "highest_NQR_line_MHz": 2.72}}}, "structure": {"cell": {"a": 11.877, "b": 3.676, "c": 6.11, "beta": 109.32}, "sites": [["Mg", "2a", 0, 0, 0], ["Rh", "4i", 0.4392, 0, 0.6687], ["Zn", "4i", 0.1044, 0, 0.6551], ["Zn", "4i", 0.2242, 0, 0.3383], ["Zn", "4i", 0.3319, 0, 0.0039]], "relaxed_in": "r²SCAN", "starting_structure": "a calculated one from the Alexandria database"}, "ground_state": {"method": "r²SCAN", "program": "dft", "energy_above_hull_meV_per_atom": 82, "magnetic_order": "none"}, "notes_on_the_results": {"notes": ["At Mg and Rh, a coarser mesh of k-points may change the gradient by up to a quarter, or by 0.04 × 10²¹ V/m² where it is small.", "Where the asymmetry is near 1, Vzz's sign and axis say little."]}, "run_times": {"this_property": ["r²SCAN single point with electric field gradients, 2 runs (9 atoms): 23 s (1,617 k-points) and 50 s (3,430 k-points) on 16 vCPUs (AMD EPYC)."]}}